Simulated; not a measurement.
{"material": "amorphous Hf₉₃Al₇ oxide", "nominal_atomic_percent": {"Al": 2.36, "Hf": 31.37, "O": 66.27}, "how_its_cells_were_made": "The learned potential PET-MAD-S 1.6 cooled 6 melts of about 100 atoms (starting temperature 4300 to 4500 K) at 94 to 99 K/ps, with its pressure corrected to DFT's, to 45% of their starting temperature, and then to 300 K in a few ps. VASP, in r²SCAN+rVV10 without spin, then relaxed each glass's atoms and volume at 0 K. Springs kept the hot anions from pairing. So fast a quench leaves more disorder than a real glass has, and the composition may really crystallise or unmix.", "cell": "Number 4 of 6. One cell's values scatter about the glass's.", "atoms_in_the_cell": {"Al": 4, "Hf": 30, "O": 66}, "structure": {"method": "A learned potential's quench, last relaxed in r²SCAN+rVV10 by our DFT code.", "cubic_cell_side_angstrom": 10.427, "positions_angstrom": {"Al": [[9.62, 0.07, 0.4], [6.5, 6.71, 3.4], [8.97, 7.95, 1.96], [1.3, 0.31, 8.45]], "Hf": [[6.77, 1.84, 0.1], [1.9, 3.15, 8.23], [5.11, 3.84, 8.41], [3.56, 2.23, 5.49], [1.5, 8.13, 10.3], [10.32, 5.61, 10.0], [7.26, 6.38, 7.49], [5.18, 0.24, 2.73], [3.45, 5.32, 0.67], [2.47, 5.15, 5.59], [8.33, 9.98, 8.02], [6.86, 5.24, 0.58], [3.15, 2.0, 0.79], [8.94, 3.15, 8.47], [3.75, 7.7, 8.07], [6.53, 8.57, 0.2], [2.08, 9.11, 5.51], [9.12, 8.57, 4.95], [0.67, 5.94, 2.92], [4.72, 0.28, 8.13], [10.27, 3.07, 1.28], [1.29, 0.2, 2.74], [7.12, 1.63, 6.07], [3.67, 7.77, 2.97], [8.39, 0.81, 3.44], [0.37, 1.43, 5.72], [10.33, 6.36, 6.93], [5.41, 3.78, 3.21], [8.71, 4.21, 4.63], [5.63, 8.8, 5.47]], "O": [[9.62, 7.16, 3.48], [9.81, 1.05, 1.96], [2.75, 7.26, 1.26], [5.25, 1.97, 6.61], [2.35, 9.26, 8.9], [1.89, 8.66, 3.5], [10.04, 10.2, 9.09], [2.79, 6.57, 9.39], [8.61, 5.88, 5.92], [10.39, 7.07, 1.1], [7.01, 5.07, 3.78], [7.23, 7.81, 4.7], [7.1, 0.83, 1.94], [0.0, 10.2, 4.35], [7.74, 1.56, 8.05], [5.31, 8.73, 1.86], [3.84, 9.39, 6.71], [8.61, 3.18, 6.42], [5.18, 5.79, 2.01], [9.85, 4.3, 2.87], [0.28, 7.28, 8.88], [3.84, 3.65, 1.8], [2.96, 1.38, 7.51], [4.64, 1.91, 3.75], [0.74, 9.66, 1.0], [2.2, 0.79, 4.73], [1.7, 3.07, 5.81], [2.55, 6.05, 3.65], [1.86, 1.42, 9.76], [6.55, 3.44, 1.49], [5.11, 5.27, 9.85], [3.15, 0.21, 2.02], [8.93, 1.9, 10.38], [4.99, 1.19, 0.94], [4.99, 7.07, 4.3], [7.1, 3.67, 9.45], [1.53, 2.22, 2.02], [0.99, 10.17, 6.8], [0.49, 5.3, 5.02], [0.2, 1.98, 7.73], [6.57, 0.1, 4.49], [1.16, 4.97, 7.55], [9.68, 2.26, 4.29], [8.74, 0.21, 6.04], [4.9, 8.94, 9.29], [8.54, 9.05, 0.58], [6.35, 10.09, 7.03], [5.15, 1.95, 9.17], [8.54, 9.29, 3.09], [4.18, 9.43, 4.2], [6.98, 10.29, 9.62], [2.71, 7.09, 6.37], [7.07, 6.93, 9.55], [9.01, 5.31, 8.36], [3.14, 3.67, 9.77], [4.01, 4.11, 4.7], [1.29, 4.9, 1.12], [8.5, 8.14, 7.14], [6.31, 4.72, 7.14], [0.4, 7.92, 5.77], [3.53, 4.07, 7.18], [8.86, 4.79, 0.6], [7.21, 2.66, 4.26], [7.4, 7.02, 1.79], [5.54, 7.39, 7.1], [0.27, 3.61, 9.65]]}}, "density": {"method": "The volume that VASP's r²SCAN+rVV10 gave after the learned potential's quench.", "known_error": "It was 4% from the measured density (root mean square) in 45 oxide glasses and dense films.", "g_per_cm3": 9.55}, "thermal_conductivity": {"method": "Calculated by the harmonic theory of Allen and Feldman, in r²SCAN+rVV10 without spin, by our plane-wave PAW DFT code. That relaxed the cell's atoms again at its volume, to 0.003 eV/Å, and found its force constants by perturbation theory, at 500 eV and Γ. They were interpolated to 4×4×4 wavevectors, with the long-ranged forces of the Born charges. A mode's diffusivity sums its couplings to the others by the heat flux, and we gave that sum's delta function a Gaussian's standard deviation of 1.2 meV, which is four spacings of the lower half of the modes. The modes have Bose–Einstein statistics, and the structure is frozen at every temperature. Anharmonicity, the long free paths of sound waves, any electrons' heat and a film's interfaces are left out.", "known_error": "It usually reads low, and it failed its check on films. For about 55 bulk oxide glasses at room temperature, it gave a median 0.8 of the measured value, and 0.65 to 1.1 for eight in ten. About a quarter of those were measured as diffusivities, which we multiplied by our own heat capacities. For 19 oxide and nitride films the median was 0.8 too, but that range was 0.5 to 1.6, and it predicted the changes between one laboratory's films no better than assuming none. In–Zn and In–Ga–Zn oxides read 0.45 to 0.75, and no oxide of Hf or Zr could be checked. Other temperatures are nearly unchecked, and the cold values can be much lower still, as Si₃N₄'s was at 100 K.", "at_300_k_w_per_m_k": 0.969, "along_x_y_and_z_at_300_k_w_per_m_k": [0.962, 0.977, 0.968], "by_temperature_w_per_m_k": {"100 K": 0.443, "150 K": 0.632, "200 K": 0.78, "250 K": 0.89, "300 K": 0.969, "400 K": 1.07, "500 K": 1.12, "600 K": 1.16}}, "dielectric_response": {"method": "Perturbation theory in r²SCAN+rVV10 by our DFT code, on a shifted 2×2×2 mesh, with the ions' part from the harmonic modes at Γ. One soft mode can dominate that part in a cell.", "known_error": "These weren't themselves checked against measurements. In 356 oxide cells both constants were a median 2% above those of a method in VASP, whose static constant erred by about 25% against measured oxides. That one was 1.6 to 1.8 times too high for five of nine films with much La or Zr, and only 0.4 to 0.6 of the four highest measured constants, those of Nb₂O₅, SrTa₂O₆, LaLuO₃ and a bismuth borate.", "electronic_dielectric_constant": 4.51, "static_dielectric_constant": 21.0, "mean_born_charges_e": {"Al": 3.22, "Hf": 5.03, "O": -2.48}}, "run_times": ["r²SCAN+rVV10 relaxation, perturbation theory with a field and Allen–Feldman sums in our DFT code (100 atoms): 743 s on 16 vCPUs (AMD EPYC)."]}